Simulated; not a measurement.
{"formula": "La4ZnIn3", "space_group": "P4/mmm", "property": "surface energy and work function", "of": {"face": "(1 1 0)", "termination": "La4ZnIn3, with La4ZnIn3 at 2.71 Å beneath it as cut"}, "method": {"name": "r²SCAN on a slab", "program": "dft", "known_error": "In our r²SCAN tests, work functions were 0.2 eV too low on average and up to 0.7 (37 faces of 16 crystals), and five elements' mean surface energies within 21% of measurement; compounds' are untested."}, "notes": ["The surface stress is rough: in our test on one face of a metal, it went from 0.8 to 1.9 N/m with the mesh and the thickness.", "The cut breaks 13.7 La–In (3.42 to 3.45 Å), 9.1 La–La (3.84 Å) and 4.6 La–Zn (3.24 Å) bonds per nm², for the two new faces together.", "The slab is bare and stoichiometric. A learned potential (PET-OMat) chose its cut and starting positions, from which r²SCAN relaxed it. A reconstruction may have been missed, and no other thickness was tried."], "structure": {"cell": {"a": 3.839, "c": 16.189}, "sites": [["La", "2g", 0, 0, 0.1095], ["La", "2g", 0, 0, 0.3698], ["Zn", "1c", 0.5, 0.5, 0], ["In", "1d", 0.5, 0.5, 0.5], ["In", "2h", 0.5, 0.5, 0.2378]], "relaxed_in": "r²SCAN", "starting_structure": "a calculated one from the Alexandria database", "slab": {"atoms": 32, "thickness_A": 10.9, "surface_cell": {"a": 5.43, "b": 16.19, "gamma": 90.0}}}, "values": {"surface_energy_J_per_m2": 0.8, "work_function_eV": 2.91, "tensile_surface_stress_averaged_over_directions_N_per_m": 1.8, "outer_atoms_move_out_from_slab_middle_A": {"La": 0.13, "In": -0.21, "Zn": -0.27}}, "ground_state": {"method": "r²SCAN", "program": "dft", "energy_above_hull_meV_per_atom": 18, "magnetic_order": "none"}, "run_times": {"this_property": ["The learned potential PET-OMat, first guess at the structure, which DFT may not use (8 atoms): 8 s on 4 vCPUs (AMD EPYC).", "The learned potential PET-OMat, screening and relaxations of candidate slabs, 3 runs (at most 112 atoms): from 32 s (1 face) to 5.5 min (15 faces) on 16 vCPUs (AMD EPYC), summing to 6.8 min.", "r²SCAN relaxation in a fixed cell, 6 runs (cell with vacuum): from 13 s (8 atoms, 100 k-points, 4 steps) to 1.8 min (24 atoms, 30 k-points, 5 steps) on 16 vCPUs (Intel Xeon), summing to 5.5 min.", "r²SCAN single point, 6 runs: from 10 s (8 atoms, 1,125 k-points) to 2.2 min (24 atoms, 60 k-points, cell with vacuum) on 16 vCPUs (Intel Xeon), summing to 7.2 min.", "r²SCAN single point, 3 runs (8 atoms): from 41 s (225 k-points, cell with vacuum) to 1.7 min (960 k-points) on 4 vCPUs (Intel Xeon), summing to 3.1 min.", "Together these used 5.4 vCPU-hours.", "These runs were for 6 cuts of its faces together."]}}